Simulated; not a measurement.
{"formula": "ZnCrN2", "space_group": "Pna2_1", "property": "a calculation that gave no result", "of": {"calculation": "a search for hops corrected by DFT", "settings": {"ion": "Zn", "by": "interstitial", "directions": 1}}, "method": {"name": "a search for hops corrected by DFT, for the crystal as relaxed in r²SCAN", "program": "UPET 0.3.1, and the DFT code"}, "notes": ["The remaining notes are on the crystal's structure and ground state.", "r²SCAN can give a metal moments that are too large, or that the real one lacks, and can choose the wrong order."], "caution": "The crystal's structure or ground state is in some doubt; see the notes after the results.", "structure": {"cell": {"a": 5.511, "b": 6.328, "c": 5.162}, "sites": [["Zn", "4a", 0.0891, 0.122, 0], ["Cr", "4a", 0.076, 0.6268, 0.0025], ["N", "4a", 0.0667, 0.612, 0.641], ["N", "4a", 0.1007, 0.1394, 0.6058]], "relaxed_in": "r²SCAN", "starting_structure": "a calculated one from the Materials Project"}, "ground_state": {"method": "r²SCAN", "program": "dft", "energy_above_hull_meV_per_atom": 57, "magnetic_order": "ferromagnetic"}, "notes_on_the_results": {"notes": ["No barrier is given for interstitial Zn, since one candidate hop's saddle wasn't reached or wasn't sought, and the learned potential's rough energy halfway along it, 0.23 eV in this supercell, leaves open that this hop gives a lower path, once 0.13 eV is allowed for that energy's error. The search ran in the learned potential PET-OMat, in a supercell of 64 atoms that repeats every 9.9 Å, with the crystal's lattice held. The interstitial is neutral, since the crystal is a metal. As the potential relaxes it in this supercell, without DFT, the interstitial can rest in several forms. Form A is at (0.18, 0.87, 0.33), with 4 N at 1.98 to 2.24 Å, 1 more N at 2.32 Å, 3 Cr at 2.47 to 2.82 Å and 3 Zn at 2.37 to 2.59 Å. Form B, which is 0.01 eV higher, is a pair of Zn atoms 2.38 Å apart that share one Zn site. Form C, which is 0.06 eV higher, is at (0.31, 0.42, 0.30), with 4 N at 1.92 to 2.22 Å, 3 Cr at 2.43 to 2.55 Å and 2 Zn at 2.39 to 2.49 Å. Form D, which is 0.31 eV higher, is a pair of Zn atoms 2.35 Å apart that share one Zn site. In r²SCAN, form A is the lowest, and form B is 0.07 eV higher, form C is 0.10 eV higher and form D is 0.44 eV higher. Energies are counted from the interstitial's lowest form, and the potential's values, in the same supercell, are in brackets. Those values, all of the potential's other figures below and the lengths of the hops come from structures that the potential relaxed and DFT didn't. The interstitial's hops calculated in r²SCAN are one from form A to form B, of 0.92 Å, with its saddle at 0.11 eV (0.06); one from form B to form B, in which 3 atoms move, but not in step, by 2.29, 1.62 and 0.92 Å, at 0.28 eV (0.25); one from form A to form B, in which 2 atoms move together, by 1.71 and 1.62 Å, at 0.28 eV (0.24); one from form A to form B, in which 3 atoms move together, by 2.22, 2.12 and 0.92 Å, at 0.42 eV (0.30); one from form B to form B, in which 3 atoms move together, by 2.49, 1.62 and 0.92 Å, at 0.42 eV (0.30). The potential's own energies, on structures that it relaxed and DFT didn't, give 0.24 eV in this supercell. Taken as they stand, DFT's give a path along ⟨011⟩ at 0.28 eV. That figure is at best an upper limit, and doesn't count as a value. In the supercell the potential has 0.24 eV for the saddle that limits its own easiest path, and on the same structures, with no atom moved, a second potential, MACE-MPA-0, has 0.01 eV.", "The remaining notes are on the crystal's structure and ground state.", "The ground state's bands, in r²SCAN, touch or overlap only slightly, and that functional can close a real gap."]}, "run_times": {"this_calculation": ["The learned potential PET-OMat, relaxations and nudged elastic bands for an interstitial's hops, then single points of the smaller cell in MACE-MPA-0 (65 atoms, at least 23 paths, minima and saddles relaxed again with 257 atoms): 45 min on 16 vCPUs (AMD EPYC).", "The learned potential PET-OMat, finite-difference Hessian to precondition DFT's steps, 9 runs (65 atoms): 33 to 58 s each on 4 vCPUs (AMD EPYC), summing to 7.8 min.", "r²SCAN single point, 18 runs (65 atoms, 96 k-points, spin-polarised): 3.3 to 4.7 min each on 16 vCPUs (AMD EPYC), summing to 74 min.", "Together these used 32 vCPU-hours."]}}